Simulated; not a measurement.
{"formula": "NbCl5", "space_group": "P2_1/c", "property": "orbital make-up of the electronic states", "method": {"name": "r²SCAN+rVV10, with Löwdin's projections of the states", "program": "our DFT code", "known_error": "In our tests on 61 crystals, our DFT code and VASP agreed within 0.05 eV on a centre and 1 point on a share nine times in ten, but another choice of orbitals often changes a share by 10 to 60% of itself, and typically moves a centre by 0.1 eV, or by 0.3 for an early metal's d and 0.7 for a metal's p."}, "notes": ["Our DFT code projects the states on free atoms' orbitals, made orthogonal by Löwdin's method, and our own script averages over energy, so counts and shares are approximate.", "A shell's centre is the mean energy of the middle 80% of its filled states, over all its element's atoms, and its marks are the means around their 10% and 90% points. Its count includes its share of the bonds, so a formally empty shell has one too.", "Energies are from the valence-band top, and states are counted down to −17 eV. A shell may have gaps between its marks, so its centre is a mean and needn't be a level. Weight in a distant band can pull a mark far out, and the centre too.", "The shares of the highest filled and the lowest empty state are means over any states that are degenerate with them. Those within 0.3 eV can differ, since a flatter band nearby can outweigh that state.", "The rest of the states lies in shells that aren't named, such as most elements' outer s, or in no orbital, as between the atoms. Most metals' empty p shells aren't projected on, so their neighbours' counts and shares take in part of that weight.", "The remaining notes are on the crystal's structure and ground state.", "In a crystal of molecules, the gap in r²SCAN+rVV10 was typically 35 to 45% narrower than by G₀W₀ in our tests."], "values": {"filled_shells": {"Nb 4d": {"electrons_per_atom": 3.5, "centre_eV": null, "lower_mark_eV": null, "upper_mark_eV": -1.8}, "Cl 3p": {"electrons_per_atom": 5.3, "centre_eV": -1.71, "lower_mark_eV": -3.5, "upper_mark_eV": -0.3}}, "shares_within_0.3_eV_of_the_valence_band_top_percent": {"Cl 3p": 99, "Nb 4d": 1}, "shares_within_0.3_eV_of_the_conduction_band_bottom_percent": {"Nb 4d": 67, "Cl 3p": 29, "the rest": 4}, "shares_of_the_highest_filled_state_percent": {"Cl 3p": 99, "Nb 4d": 1}, "shares_of_the_lowest_empty_state_percent": {"Nb 4d": 71, "Cl 3p": 25, "the rest": 4}}, "structure": {"cell": {"a": 7.785, "b": 10.108, "c": 11.099, "beta": 134.08}, "sites": [["Nb", "4e", 0.2205, 0.1409, 0.166], ["Cl", "4e", 0.0032, 0.6241, 0.2682], ["Cl", "4e", 0.1798, 0.1368, 0.6331], ["Cl", "4e", 0.1803, 0.6125, 0.6398], ["Cl", "4e", 0.3917, 0.1184, 0.0609], ["Cl", "4e", 0.4252, 0.6229, 0.064]], "relaxed_in": "r²SCAN+rVV10", "starting_structure": "a measured one from the Crystallography Open Database"}, "ground_state": {"method": "r²SCAN+rVV10", "program": "our DFT code", "energy_above_hull_meV_per_atom": 0, "magnetic_order": "none"}, "notes_on_the_results": {"notes": ["Part of Nb 4d lies far down, among the s bands, which pull its lower mark down to −11.0 eV, and can pull its centre too, which comes out at −3.49 eV, so neither is given as a value."]}, "run_times": {"this_property": ["Our DFT code, r²SCAN+rVV10 single point with density of states (24 atoms, 48 k-points, 294-point k-mesh for the density of states): 59 s on 16 vCPUs (AMD EPYC)."]}}